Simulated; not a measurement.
{"formula": "Cs2CaH2F2", "space_group": "I4/mmm", "property": "Bader charges", "method": {"name": "r²SCAN, with Bader's analysis of the density", "program": "our DFT code", "known_error": "In our tests on over 100 crystals, our DFT code's and VASP's mean charges of an element differed by 0.01 e in the median, and by about 0.3 e at most, in perchlorates, where our DFT code's match a calculation with all the electrons."}, "notes": ["A Bader charge is not an oxidation state: in a salt it's usually smaller, and in an alloy it also counts how the atoms share the space.", "Our own script averages the atoms' charges, and gives any maximum of the density on a bond between two like atoms of a non-metal or metalloid to those atoms.", "The remaining notes are on the crystal's structure and ground state.", "The gap in r²SCAN is typically 20 to 30% too narrow, by our tests."], "structure": {"cell": {"a": 4.535, "c": 15.386}, "sites": [["Cs", "4e", 0, 0, 0.3551], ["Ca", "2a", 0, 0, 0], ["H", "4e", 0, 0, 0.1497], ["F", "4c", 0, 0.5, 0]], "relaxed_in": "r²SCAN", "starting_structure": "a calculated one from the Open Quantum Materials Database"}, "values": {"mean_charges_e": {"Cs": 0.82, "Ca": 1.61, "H": -0.76, "F": -0.86}, "mean_basin_volumes_Å3": {"Cs": 38.3, "Ca": 12.5, "H": 17.8, "F": 16.1}}, "ground_state": {"method": "r²SCAN", "program": "our DFT code", "energy_above_hull_meV_per_atom": 0, "magnetic_order": "none"}, "run_times": {"this_property": ["Our DFT code, r²SCAN single point with Bader charges (7 atoms, 243 k-points): 8 s on 4 vCPUs (Intel Xeon)."]}}